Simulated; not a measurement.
{"formula": "Tl3Pu3HfTe8", "space_group": "R-3m", "property": "relaxed structure and formation energy", "method": {"name": "r²SCAN+rVV10", "program": "dft", "known_error": "On compounds of Pa to Cm in our tests, with or without rVV10, it missed over 50 measured formation enthalpies by 0.07 to 0.08 eV per atom and 147 volumes by 2.2% on average."}, "notes": ["A learned potential took the relaxation's first steps, and DFT finished it. No distortion of lower symmetry was looked for, except any that an order of spins or orbitals brings, so the crystal may be unstable against one.", "The values with spin–orbit coupling rest on a further run, with no atom moved and the spins started along c. All the others leave it out. With Pa to Cm we haven't tested the coupling's effect on the formation energy against measurement, and it can differ much between functionals and between programs.", "The hull is built from a list of measured and predicted phases of these elements, in the same method. Most of those were relaxed by a learned potential and then loosely by DFT, which in a few left the potential's cell as it was.", "In our tests the cohesive energies of 22 transition metals missed by 0.4 eV per atom on average, and a compound carries its elements' errors in proportion.", "In our tests the cohesive energies of Th to Cm missed by up to 1 eV per atom.", "Without spin–orbit coupling, which lowers free atoms of Tl, Pb, Bi and Po, the cohesive energy is too high.", "The density takes Pu's mass number as 244.", "A label such as Te1 counts that element's sites, in the structure's order.", "Our list of phases has no other structure of this formula, so none was compared.", "A partly filled 5f shell has several states in r²SCAN, and a calculation can end in one that is up to 0.1 eV per atom above the lowest, with another gap and another ranking of the magnetic orders.", "The moments on plutonium are the spins alone, without the orbital moment, which opposes the spin and is usually as large or larger. The real moments on plutonium, and their order, may be quite different, or they may vanish. With five 5f electrons plutonium's real moment is about 1 μB at most, and with six it is zero, so a larger spin here doesn't mean a larger real moment.", "Plutonium has no stable isotope, so this crystal is radioactive.", "Its gap is called direct or indirect in the zone of the magnetic cell, which is twice as large as the crystal's primitive cell and folds its bands.", "With moments on an open 5f shell, the gap in r²SCAN+rVV10 was typically one to two thirds of HSE06's in our tests, both without spin–orbit coupling, which may narrow them.", "r²SCAN+rVV10 can choose the wrong magnetic order, or give one to a crystal that really has none."], "caution": "Some of these results are doubtful; see the notes after them.", "values": {"formation_energy_eV_per_atom": -1.009, "energy_above_hull_meV_per_atom": 22, "cohesive_energy_eV_per_atom": 4.0, "band_gap_eV": 0.66, "gap_is_direct": false, "least_direct_gap_eV": 0.74, "density_g_per_cm3": 7.71, "volume_Å3_per_atom": 36.51, "magnetic_order": "antiferromagnetic", "kind_of_order_is_decided_in_this_method": true, "net_moment_μB_per_formula_unit": 0.0, "formation_energy_with_spin_orbit_eV_per_atom": -0.96, "band_gap_with_spin_orbit_eV": 0.57, "dimensions_of_bonding": 3, "is_polar": false, "nearest_neighbours_Å": {"Hf–Te": 2.92, "Pu–Te": 3.12, "Tl–Te": 3.41}, "neighbours": {"Tl": "6 Te at 3.41 Å [TlTe₆ octahedron, angles 75 to 105°]", "Pu": "6 Te (2 at 3.12 and 4 at 3.14 Å) [PuTe₆ octahedron, angles 82 to 98°]", "Hf": "6 Te at 2.92 Å [HfTe₆ octahedron]", "Te1": "3 Pu at 3.12 Å and 3 Tl at 3.41 Å", "Te2": "1 Hf at 2.92 Å, 2 Pu at 3.14 Å and 2 Tl at 3.41 Å"}, "lowest_mixture_of_other_formulas": [{"formula": "TlPuTe2", "space_group": "R-3m", "share_of_atoms": 0.8, "formation_energy_eV_per_atom": -1.043, "structure_is_from": "Alexandria"}, {"formula": "HfTe2", "space_group": "P-3m1", "share_of_atoms": 0.2, "formation_energy_eV_per_atom": -0.981, "structure_is_from": "the Materials Project"}], "energy_above_that_mixture_meV_per_atom": 22}, "structure": {"cell": {"a": 8.855, "c": 24.195}, "sites": [["Tl", "9d", 0.5, 0, 0.5], ["Pu", "9e", 0.5, 0, 0], ["Hf", "3a", 0, 0, 0], ["Te", "6c", 0, 0, 0.2597], ["Te", "18h", 0.1556, 0.8444, 0.0698]], "relaxed_in": "r²SCAN+rVV10", "before_relaxation": {"source": "a calculated one from the Alexandria database", "space_group": "R-3m", "cell": {"a": 8.793, "c": 24.755}, "sites": [["Tl", "9d", 0.5, 0, 0.5], ["Pu", "9e", 0.5, 0, 0], ["Hf", "3a", 0, 0, 0], ["Te", "6c", 0, 0, 0.2615], ["Te", "18h", 0.1569, 0.8431, 0.0688]]}}, "notes_on_the_results": {"notes": ["Through its 6 Te, Tl shares edges with 4 Tl, 4 Pu and 2 Hf, and corners with 6 Pu. Through its 6 Te, Pu shares edges with 4 Tl, 4 Pu and 2 Hf, and corners with 6 Tl. Through its 6 Te, Hf shares edges with 6 Tl and 6 Pu.", "The formation energy is relative to hcp Tl, distorted δ-Pu (not its usual form, antiferromagnetic in r²SCAN+rVV10, unlike the real metal), hcp Hf and trigonal Te.", "Spin–orbit coupling changes the gap by at most a third, and on average narrows the direct gaps by under a third of the least one, so the bands are taken not to be inverted by it. Its band edges weren't searched for again with spin–orbit coupling, so its gap with that may be too wide."]}, "run_times": {"relaxation_and_ground_state": ["The learned potential PET-OMat, first guess at the structure, which DFT may not use (15 atoms): 8 s on 4 vCPUs (AMD EPYC).", "r²SCAN+rVV10 single point, 4 runs (15 atoms, spin-polarised): from 2.2 min (25 k-points, light settings) to 3.2 min (25 k-points) on 4 vCPUs (Intel Xeon), summing to 11 min.", "r²SCAN+rVV10 single point, 4 runs (spin-polarised): from 35 s (15 atoms, 25 k-points, light settings) to 3.5 min (30 atoms, 18 k-points, light settings) on 16 vCPUs (Intel Xeon), summing to 7.1 min.", "r²SCAN+rVV10 relaxation, 4 runs (spin-polarised): from 3.4 min (15 atoms, 98 k-points, 2 steps) to 6.0 min (15 atoms, 50 k-points, 9 steps) on 16 vCPUs (Intel Xeon), summing to 18 min.", "r²SCAN+rVV10 single point with band energies, 3 runs (30 atoms, spin-polarised): from 2.9 min (16 k-points, bands at 9 k-points) to 8.2 min (49 k-points, bands at 27 k-points) on 16 vCPUs (Intel Xeon), summing to 17 min.", "r²SCAN+rVV10+SOC single point with band energies (30 atoms, 16 k-points, bands at 9 k-points): 31 min on 16 vCPUs (Intel Xeon).", "Together these used 20 vCPU-hours."]}}